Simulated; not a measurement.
{"formula": "V2IrPd", "space_group": "P4/mmm", "property": "magnetic ordering temperature, exchange couplings and magnons", "method": {"name": "r²SCAN linear response, with a classical Monte Carlo", "program": "The DFT code and UppASD 6.0.2"}, "notes": ["The spins are turned slightly, with all the electrons free to relax, and the energy is mapped on E = −Σ J e·e over pairs of unit vectors, so a positive J favours parallel spins.", "The model leaves out anisotropy, which can hold a collinear order against a small gain.", "The Curie–Weiss temperature is much rougher than an ordering temperature, and can have the wrong sign where couplings compete.", "A coupling's neighbours are the number of such pairs that an atom of its first site has, on average.", "The values leave out spin–orbit coupling.", "The remaining notes are on the crystal's structure and ground state.", "r²SCAN can give a metal moments that are too large, or that the real one lacks, and can choose the wrong order."], "caution": "Some of these results are doubtful; see the notes after them.", "values": {"neel_temperature_K": null, "mean_field_temperature_K": null, "curie_weiss_temperature_K": -204, "model_keeps_the_order": false, "magnon_bandwidth_meV": null, "mean_spins_with_what_they_induce_μB": {"V": 0.88}, "chief_couplings": [{"pair": "V–V", "distance_Å": 2.73, "neighbours": 4, "spins": "opposed", "J_meV": -10.9}, {"pair": "V–V", "distance_Å": 3.61, "neighbours": 1, "spins": "parallel", "J_meV": -3.2}, {"pair": "V–V", "distance_Å": 3.86, "neighbours": 4, "spins": "parallel", "J_meV": -2.9}, {"pair": "V–V", "distance_Å": 3.9, "neighbours": 1, "spins": "parallel", "J_meV": 0.8}, {"pair": "V–V", "distance_Å": 4.52, "neighbours": 4, "spins": "opposed", "J_meV": -2.3}, {"pair": "V–V", "distance_Å": 4.76, "neighbours": 4, "spins": "opposed", "J_meV": -1.6}, {"pair": "V–V", "distance_Å": 5.28, "neighbours": 4, "spins": "parallel", "J_meV": 2.7}, {"pair": "V–V", "distance_Å": 5.46, "neighbours": 4, "spins": "parallel", "J_meV": -2.5}, {"pair": "V–V", "distance_Å": 8.18, "neighbours": 4, "spins": "opposed", "J_meV": 2.5}]}, "structure": {"cell": {"a": 2.728, "c": 7.507}, "sites": [["V", "2g", 0, 0, 0.2402], ["Ir", "1c", 0.5, 0.5, 0], ["Pd", "1d", 0.5, 0.5, 0.5]], "relaxed_in": "r²SCAN", "starting_structure": "a calculated one from the Alexandria database"}, "ground_state": {"method": "r²SCAN", "program": "dft", "energy_above_hull_meV_per_atom": 77, "magnetic_order": "antiferromagnetic"}, "notes_on_the_results": {"notes": ["The state that began with all its spins parallel has lost its moments, and lies 22 meV per spin above this order in r²SCAN, which is far less than parallel spins do in the model. So its spins don't follow the model, and none of these values can be relied on.", "In this calculation it is a metal.", "All of one atom's couplings add up to: V +45.2 meV. In such a sum each counts as positive where it favours this order. The model fades them out between 12 and 24 Å, and each sum is of the faded ones, though the chief couplings are given whole. In the model, parallel spins lie 49 meV per spin above this order, with the structure held.", "Cooled in UppASD, the model ends in a spiral or canted state, 2.3 meV per spin below this order. That gain is 9.2% of the cooled state's energy. In that state the V–V pairs at 2.73 Å that are opposed in this order have a mean cosine of −0.71, and the V–V pairs at 8.18 Å that are opposed in this order have a mean cosine of +0.71.", "In a classical Monte Carlo (UppASD) the cooled state orders at 127 K, against 192 K in mean field. Since that state isn't the collinear order that was calculated, neither of its temperatures is given as a value. Couplings from small turns may not hold so far from the calculated order, so they suggest only that turning some spins would lower it. Moments this small change their size as they turn, which the model leaves out, so the temperatures may be wrong by a factor of two or more.", "The response is on a k-mesh of 1,183 points, with a smearing of 0.1 eV.", "A metal's distant couplings converge slowly. In our test on 142 metals of up to 16 atoms, by the force theorem, a k-mesh 1.5 times as fine, with the couplings faded out by 36 Å, changed the mean-field temperature by a median 1%. It changed those stiffnesses and magnon speeds that we would give as values by a median 3%, and one in ten by over 14%, and it reversed the order's stability against small turns in 9 of the metals."]}, "run_times": {"this_property": ["r²SCAN single point (8 atoms, 128 k-points, spin-polarised, light settings): 12 s on 4 vCPUs (AMD EPYC).", "r²SCAN single point with exchange couplings (8 atoms, 1,183 k-points, spin-polarised): 34 min on 8 vCPUs (Intel Xeon).", "UppASD, classical Heisenberg Monte Carlo temperature scan with the model's ground state (4 spins and 4,152 couplings per cell, supercells of some thousands of spins): 9.8 min on 4 vCPUs (AMD EPYC).", "Together these used 5.2 vCPU-hours."]}}